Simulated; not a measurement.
{"formula": "Ba2TiGe2O8", "space_group": "P4bm", "property": "relaxed structure and ground state", "method": {"name": "r²SCANh", "program": "dft", "in_general": "The crystal is relaxed with density functional theory in a plane-wave PAW code, using r²SCANh, a hybrid of r²SCAN with a tenth of exact exchange, with spin. DFT starts from a learned potential's guess (PET-MAD or PET-OMat) where that lies near the starting structure, and from the starting structure too where the guess goes far. A few collinear magnetic orders are tried wherever a moment survives, and the relaxation keeps the starting symmetry unless such an order lowers it. All this is at 0 K, for perfectly ordered crystals, without zero-point energy, spin–orbit coupling, a Hubbard U or long-range dispersion forces. Here r²SCAN relaxes each crystal first and searches its magnetic orders. r²SCANh then relaxes it again on a coarser k-mesh, and its energy is corrected to the usual mesh by the change that r²SCAN shows between the two. That leaves an error of about 2 meV per atom in an insulator, and up to 20 in a metal. Where both functionals give a crystal no moments and a gap of over 0.15 eV, and r²SCAN shows that the coarser mesh displaces its structure, that is corrected in the same way."}, "values": {"volume_Å3_per_atom": 15.75, "density_g_per_cm3": 4.83, "band_gap_eV": 5.41, "least_direct_gap_eV": 5.47, "magnetic_order": "none"}, "structure": {"cell": {"a": 8.741, "c": 5.361}, "sites": [["Ba", "4c", 0.1719, 0.6719, 0], ["Ti", "2a", 0, 0, 0.4425], ["Ge", "4c", 0.3682, 0.8682, 0.4781], ["O", "2a", 0, 0, 0.7556], ["O", "2b", 0.5, 0, 0.3429], ["O", "4c", 0.3727, 0.8727, 0.7961], ["O", "8d", 0.0805, 0.1986, 0.3304]], "relaxed_in": "r²SCANh", "starting_structure": "a measured one from the Crystallography Open Database", "before_relaxation": {"space_group": "Cmm2", "cell": {"a": 12.292, "b": 12.31, "c": 5.366}, "sites": [["Ba", "4d", 0.1723, 0, 0], ["Ba", "4e", 0, 0.3277, 0.0007], ["Ti", "4c", 0.25, 0.25, 0.5377], ["Ge", "4d", 0.3695, 0, 0.5037], ["Ge", "4e", 0, 0.1325, 0.5142], ["O", "2a", 0, 0, 0.6548], ["O", "2b", 0, 0.5, 0.6348], ["O", "4c", 0.25, 0.25, 0.2177], ["O", "4d", 0.3734, 0, 0.189], ["O", "4e", 0, 0.1246, 0.1925], ["O", "8f", 0.1143, 0.1914, 0.6548], ["O", "8f", 0.1922, 0.3924, 0.6368]]}}, "measured": ["Measured at an unlisted temperature, in space group Cmm2: a = 12.292 Å, b = 12.310 Å and c = 5.366 Å (Nippon Kagaku Kaishi, page 1557, 1981; COD 1535735). The relaxed volume is 0.9% larger. The relaxed crystal is more symmetric than the measured one: its cell's shape differs by strains of up to 0.4%, and its atoms are displaced by up to 0.10 Å."], "notes_on_the_results": {"notes": ["Relaxed Ba₂TiGe₂O₈: space group P4bm, 26 atoms in the primitive cell, 15.75 Å³ per atom, 4.83 g/cm³", "The crystal began in space group Cmm2 with 26 atoms in the primitive cell, and ended within 0.03 Å of this higher symmetry.", "Neighbours: Ba has 10 O (8 at 2.71 to 3.05 and 2 at 3.49 Å) [3 more O at 4.11 to 4.20 Å]. Ti has 5 O (1 at 1.68 and 4 at 1.97 Å) [TiO₅ square pyramid]. Ge has 4 O (1 at 1.71, 2 at 1.74 and 1 at 1.78 Å) [GeO₄ tetrahedron, angles 101 to 118°]. O1 has 1 Ti at 1.68 Å and 4 Ba at 3.49 Å. O2 has 2 Ge at 1.78 Å (132° apart) and 2 Ba at 2.81 Å. O3 has 1 Ge at 1.71 Å and 3 Ba (1 at 2.71 and 2 at 2.86 Å). O4 has 1 Ge at 1.74 Å, 1 Ti at 1.97 Å (Ge–O–Ti 135°) and 2 Ba at 2.81 and 3.05 Å. The shortest Ge–Ge distance is 3.26 Å, Ti–Ge 3.42 Å and Ba–Ge 3.53 Å.", "DFT ends in this structure both from the starting structure and from a learned potential's guess. Those two relaxations were in r²SCAN, from whose result r²SCANh went on.", "Formation energy: −2.716 eV per atom, from bcc Ba (space group Im-3m), hcp Ti (space group P6_3/mmc), Ge (space group Fd-3m) and O₂ molecules.", "Magnetism: no moments.", "r²SCAN had relaxed the crystal to 15.84 Å³ per atom.", "The first relaxation, in r²SCAN, raised the starting structure's symmetry, so r²SCANh began with the higher symmetry.", "Band gap (r²SCANh): 5.41 eV, indirect, from a point near k = (0.25, 0.25, 0) to Γ. At their nearest, the two edges' k-points lie 0.25 Å⁻¹ apart. The least direct gap is 5.47 eV, at Γ. On this structure r²SCAN's gap is 4.55 eV, and its least direct gap is 4.61 eV. Here k is in the reciprocal axes of the conventional cell."]}, "run_times": {"this_calculation": ["r²SCAN single point, 3 runs (26 atoms): from 10 s (8 k-points) to 42 s (24 k-points, spin-polarised) on 4 vCPUs (Intel Xeon), summing to 93 s.", "r²SCAN single point (26 atoms, 90 k-points): 18 s on 16 vCPUs (Intel Xeon).", "r²SCAN relaxation, 2 runs (26 atoms): 20 s (24 k-points, 8 steps) and 25 s (90 k-points, 2 steps) on 16 vCPUs (Intel Xeon).", "r²SCAN relaxation (26 atoms, 16 k-points, 5 steps): 25 s on 4 vCPUs (Intel Xeon).", "r²SCANh relaxation (26 atoms, 8 k-points, 5 steps): 59 s on 16 vCPUs (Intel Xeon).", "r²SCAN single point with band energies, 2 runs (26 atoms, 24 k-points): 18 s (bands at 34 k-points) and 26 s (bands at 56 k-points) on 16 vCPUs (Intel Xeon).", "r²SCANh single point with band energies (26 atoms, 16 k-points, bands at 6 k-points): 59 s on 16 vCPUs (Intel Xeon).", "Together these used 68 vCPU-minutes."]}}